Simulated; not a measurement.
{"series": "A free film of polar orthorhombic (Pca2₁) ZrO2 with (110) faces, 8 layers of cations thick, at its crystal's own lattice, bare", "what_changes": "the cell, in which a larger one allows more reconstructions", "about": "These values are gathered from the members' own records, and the series may have further members that aren't given here. A pair of members is compared in the methods that have both. The methods disagree on it if two put it in opposite orders, each by more than any stated margin, and it's otherwise too close to tell if one is within that margin. Signs are counted likewise. A percentage is null where the mean size is within the margin. Agreement between methods doesn't show that they're right.", "quantities": [{"quantity": "the mean surface energy of its two faces, in J/m²", "methods_and_checks": ["Single points, in VASP unless another code is named, on r²SCAN+rVV10 structures that the learned potential PET-MAD searched, at 0 K with static nuclei. One-shot HSE06 is HSE06's energy and levels on r²SCAN+rVV10's orbitals, without self-consistency. r²SCAN+rVV10's bare surface energies, as means over Wulff shapes, against 17 measured on oxides, nearly all by calorimetry on powders: 28% off on average (our mark is 25%), and 7 are too large in size; the changes between them are 79% off (mark 50%), and 37 of 49 go the right way. This missed our marks. The measurements disagree too: monoclinic ZrO2 has 3.45 J/m² by its heat of solution (Radha et al., 2009), and 1.93 by that of adsorbing water (Drazin and Castro, 2015). r²SCAN+rVV10's shifts of the outer atoms, against 18 from diffraction on TiO2, Al2O3, MgO and ZnO: 64% off on average (our mark is 40%), and 12 are too large in size; 16 of 18 have the right sign. This missed our marks. A search with twice the effort, from another seed, found a lower form, by over 0.02 J/m², in 0 of 40 bare films that keep their phase. The largest gain was 0.00 J/m², or 0% of their mean surface energy. The records give the forms so found, but a film with no such start may have missed as much."], "members": [{"member": "1×1", "r²SCAN+rVV10": 1.885, "r²SCAN": 1.654, "PBEsol": 1.527, "LDA": 1.723, "one-shot HSE06": 1.532, "HSE06": 1.53}, {"member": "1×2", "r²SCAN+rVV10": 1.885, "r²SCAN": 1.653, "PBEsol": 1.526, "LDA": 1.721, "one-shot HSE06": 1.531}, {"member": "2×1", "note": "It was cut through a plane of cations, which left at least one face grooved or stepped, with its outer plane only partly filled. Its layers here are equal groups of cations in order of their heights as cut, and one may span two planes. Its cut leaves two unlike faces.", "r²SCAN+rVV10": 1.811, "r²SCAN": 1.566, "PBEsol": 1.463, "LDA": 1.687, "one-shot HSE06": 1.442}], "agreement": {"margin": 0.02, "all methods": {"on_each_member's_sign": {"agree": 3, "disagree": 0}, "on_each_pair's_order": {"agree": 2, "disagree": 0, "too_close_to_tell": 1}}, "r²SCAN against r²SCAN+rVV10": {"on_each_member's_sign": {"agree": 3, "disagree": 0}, "on_each_pair's_order": {"agree": 2, "disagree": 0, "too_close_to_tell": 1}, "mean_difference": -0.236, "mean_absolute_difference_as_percent_of_the_mean_size": 12.7, "mean_absolute_difference_in_changes_between_members_as_percent_of_their_mean_size": 18.9}, "PBEsol against r²SCAN+rVV10": {"on_each_member's_sign": {"agree": 3, "disagree": 0}, "on_each_pair's_order": {"agree": 2, "disagree": 0, "too_close_to_tell": 1}, "mean_difference": -0.355, "mean_absolute_difference_as_percent_of_the_mean_size": 19.1, "mean_absolute_difference_in_changes_between_members_as_percent_of_their_mean_size": 14.9}, "LDA against r²SCAN+rVV10": {"on_each_member's_sign": {"agree": 3, "disagree": 0}, "on_each_pair's_order": {"agree": 2, "disagree": 0, "too_close_to_tell": 1}, "mean_difference": -0.15, "mean_absolute_difference_as_percent_of_the_mean_size": 8.1, "mean_absolute_difference_in_changes_between_members_as_percent_of_their_mean_size": 54.1}, "one-shot HSE06 against r²SCAN+rVV10": {"on_each_member's_sign": {"agree": 3, "disagree": 0}, "on_each_pair's_order": {"agree": 2, "disagree": 0, "too_close_to_tell": 1}, "mean_difference": -0.359, "mean_absolute_difference_as_percent_of_the_mean_size": 19.3, "mean_absolute_difference_in_changes_between_members_as_percent_of_their_mean_size": 21.6}}}, {"quantity": "the film's energy over the compound's usual crystal, in meV per cation", "methods_and_checks": ["Single points, in VASP unless another code is named, on r²SCAN+rVV10 structures that the learned potential PET-MAD searched, at 0 K with static nuclei. One-shot HSE06 is HSE06's energy and levels on r²SCAN+rVV10's orbitals, without self-consistency. r²SCAN+rVV10's bare surface energies, as means over Wulff shapes, against 17 measured on oxides, nearly all by calorimetry on powders: 28% off on average (our mark is 25%), and 7 are too large in size; the changes between them are 79% off (mark 50%), and 37 of 49 go the right way. This missed our marks. The measurements disagree too: monoclinic ZrO2 has 3.45 J/m² by its heat of solution (Radha et al., 2009), and 1.93 by that of adsorbing water (Drazin and Castro, 2015). r²SCAN+rVV10's shifts of the outer atoms, against 18 from diffraction on TiO2, Al2O3, MgO and ZnO: 64% off on average (our mark is 40%), and 12 are too large in size; 16 of 18 have the right sign. This missed our marks. A search with twice the effort, from another seed, found a lower form, by over 0.02 J/m², in 0 of 40 bare films that keep their phase. The largest gain was 0.00 J/m², or 0% of their mean surface energy. The records give the forms so found, but a film with no such start may have missed as much."], "members": [{"member": "1×1", "r²SCAN+rVV10": 581.4, "r²SCAN": 529.5, "PBEsol": 495.0, "LDA": 539.6, "one-shot HSE06": 506.5, "HSE06": 506.2}, {"member": "1×2", "r²SCAN+rVV10": 581.2, "r²SCAN": 529.4, "PBEsol": 494.8, "LDA": 539.3, "one-shot HSE06": 506.4}, {"member": "2×1", "note": "It was cut through a plane of cations, which left at least one face grooved or stepped, with its outer plane only partly filled. Its layers here are equal groups of cations in order of their heights as cut, and one may span two planes. Its cut leaves two unlike faces.", "r²SCAN+rVV10": 559.8, "r²SCAN": 504.0, "PBEsol": 476.4, "LDA": 529.2, "one-shot HSE06": 480.6}], "agreement": {"margin": 3.0, "all methods": {"on_each_member's_sign": {"agree": 3, "disagree": 0}, "on_each_pair's_order": {"agree": 2, "disagree": 0, "too_close_to_tell": 1}}, "r²SCAN against r²SCAN+rVV10": {"on_each_member's_sign": {"agree": 3, "disagree": 0}, "on_each_pair's_order": {"agree": 2, "disagree": 0, "too_close_to_tell": 1}, "mean_difference": -53.2, "mean_absolute_difference_as_percent_of_the_mean_size": 9.3, "mean_absolute_difference_in_changes_between_members_as_percent_of_their_mean_size": 18.5}, "PBEsol against r²SCAN+rVV10": {"on_each_member's_sign": {"agree": 3, "disagree": 0}, "on_each_pair's_order": {"agree": 2, "disagree": 0, "too_close_to_tell": 1}, "mean_difference": -85.4, "mean_absolute_difference_as_percent_of_the_mean_size": 14.9, "mean_absolute_difference_in_changes_between_members_as_percent_of_their_mean_size": 13.9}, "LDA against r²SCAN+rVV10": {"on_each_member's_sign": {"agree": 3, "disagree": 0}, "on_each_pair's_order": {"agree": 2, "disagree": 0, "too_close_to_tell": 1}, "mean_difference": -38.1, "mean_absolute_difference_as_percent_of_the_mean_size": 6.6, "mean_absolute_difference_in_changes_between_members_as_percent_of_their_mean_size": 52.3}, "one-shot HSE06 against r²SCAN+rVV10": {"on_each_member's_sign": {"agree": 3, "disagree": 0}, "on_each_pair's_order": {"agree": 2, "disagree": 0, "too_close_to_tell": 1}, "mean_difference": -76.3, "mean_absolute_difference_as_percent_of_the_mean_size": 13.3, "mean_absolute_difference_in_changes_between_members_as_percent_of_their_mean_size": 20.4}}}, {"quantity": "the film's gap, in eV", "methods_and_checks": ["Single points, in VASP unless another code is named, on r²SCAN+rVV10 structures that the learned potential PET-MAD searched, at 0 K with static nuclei. One-shot HSE06 is HSE06's energy and levels on r²SCAN+rVV10's orbitals, without self-consistency. The crystals' ionisation energies in HSE06, one-shot or self-consistent, against 9 from photoemission on oxides and GaN: 7% off on average (our mark is 10%), and 3 are too large in size; the changes between them are 71% off (mark 50%), and 24 of 27 go the right way. This missed our marks. A search with twice the effort, from another seed, found a lower form, by over 0.02 J/m², in 0 of 40 bare films that keep their phase. The largest gain was 0.00 J/m², or 0% of their mean surface energy. The records give the forms so found, but a film with no such start may have missed as much. One-shot gaps are wider than self-consistent ones by 10% in TiO2, 32% in CeO2, and within 5% of them in our other compounds that had both."], "members": [{"member": "1×1", "r²SCAN+rVV10": 3.98, "one-shot HSE06": 5.18, "HSE06": 5.07}, {"member": "1×2", "r²SCAN+rVV10": 3.99, "one-shot HSE06": 5.18}, {"member": "2×1", "note": "It was cut through a plane of cations, which left at least one face grooved or stepped, with its outer plane only partly filled. Its layers here are equal groups of cations in order of their heights as cut, and one may span two planes. Its cut leaves two unlike faces.", "r²SCAN+rVV10": 4.06, "one-shot HSE06": 5.25}], "agreement": {"margin": 0.05, "all methods": {"on_each_member's_sign": {"agree": 3, "disagree": 0}, "on_each_pair's_order": {"agree": 2, "disagree": 0, "too_close_to_tell": 1}}, "one-shot HSE06 against r²SCAN+rVV10": {"on_each_member's_sign": {"agree": 3, "disagree": 0}, "on_each_pair's_order": {"agree": 2, "disagree": 0, "too_close_to_tell": 1}, "mean_difference": 1.19, "mean_absolute_difference_as_percent_of_the_mean_size": 29.8, "mean_absolute_difference_in_changes_between_members_as_percent_of_their_mean_size": 12.5}}}, {"quantity": "the crystal's ionisation energy through the film's faces, as their mean, in eV", "methods_and_checks": ["Single points, in VASP unless another code is named, on r²SCAN+rVV10 structures that the learned potential PET-MAD searched, at 0 K with static nuclei. One-shot HSE06 is HSE06's energy and levels on r²SCAN+rVV10's orbitals, without self-consistency. The crystals' ionisation energies in HSE06, one-shot or self-consistent, against 9 from photoemission on oxides and GaN: 7% off on average (our mark is 10%), and 3 are too large in size; the changes between them are 71% off (mark 50%), and 24 of 27 go the right way. This missed our marks. A search with twice the effort, from another seed, found a lower form, by over 0.02 J/m², in 0 of 40 bare films that keep their phase. The largest gain was 0.00 J/m², or 0% of their mean surface energy. The records give the forms so found, but a film with no such start may have missed as much. One-shot gaps are wider than self-consistent ones by 10% in TiO2, 32% in CeO2, and within 5% of them in our other compounds that had both."], "members": [{"member": "1×1", "r²SCAN+rVV10": 6.11, "one-shot HSE06": 6.85, "HSE06": 6.78}, {"member": "1×2", "r²SCAN+rVV10": 6.11, "one-shot HSE06": 6.85}, {"member": "2×1", "note": "It was cut through a plane of cations, which left at least one face grooved or stepped, with its outer plane only partly filled. Its layers here are equal groups of cations in order of their heights as cut, and one may span two planes. Its cut leaves two unlike faces.", "r²SCAN+rVV10": 6.48, "one-shot HSE06": 7.23}], "agreement": {"margin": 0.05, "all methods": {"on_each_member's_sign": {"agree": 3, "disagree": 0}, "on_each_pair's_order": {"agree": 2, "disagree": 0, "too_close_to_tell": 1}}, "one-shot HSE06 against r²SCAN+rVV10": {"on_each_member's_sign": {"agree": 3, "disagree": 0}, "on_each_pair's_order": {"agree": 2, "disagree": 0, "too_close_to_tell": 1}, "mean_difference": 0.743, "mean_absolute_difference_as_percent_of_the_mean_size": 11.9, "mean_absolute_difference_in_changes_between_members_as_percent_of_their_mean_size": 2.7}}}, {"quantity": "the mean surface stress, in N/m", "methods_and_checks": ["Single points, in VASP unless another code is named, on r²SCAN+rVV10 structures that the learned potential PET-MAD searched, at 0 K with static nuclei. One-shot HSE06 is HSE06's energy and levels on r²SCAN+rVV10's orbitals, without self-consistency. It hasn't been checked against measurements. A search with twice the effort, from another seed, found a lower form, by over 0.02 J/m², in 0 of 40 bare films that keep their phase. The largest gain was 0.00 J/m², or 0% of their mean surface energy. The records give the forms so found, but a film with no such start may have missed as much."], "members": [{"member": "1×1", "r²SCAN+rVV10": -0.77}, {"member": "1×2", "r²SCAN+rVV10": -0.78}, {"member": "2×1", "note": "It was cut through a plane of cations, which left at least one face grooved or stepped, with its outer plane only partly filled. Its layers here are equal groups of cations in order of their heights as cut, and one may span two planes. Its cut leaves two unlike faces.", "r²SCAN+rVV10": 0.86}]}, {"quantity": "the polar shift in the film's middle, as a percentage of the crystal's", "methods_and_checks": ["Single points, in VASP unless another code is named, on r²SCAN+rVV10 structures that the learned potential PET-MAD searched, at 0 K with static nuclei. One-shot HSE06 is HSE06's energy and levels on r²SCAN+rVV10's orbitals, without self-consistency. It hasn't been checked against measurements. A search with twice the effort, from another seed, found a lower form, by over 0.02 J/m², in 0 of 40 bare films that keep their phase. The largest gain was 0.00 J/m², or 0% of their mean surface energy. The records give the forms so found, but a film with no such start may have missed as much."], "members": [{"member": "1×1", "r²SCAN+rVV10": 98.0}, {"member": "1×2", "r²SCAN+rVV10": 98.0}, {"member": "2×1", "note": "It was cut through a plane of cations, which left at least one face grooved or stepped, with its outer plane only partly filled. Its layers here are equal groups of cations in order of their heights as cut, and one may span two planes. Its cut leaves two unlike faces.", "r²SCAN+rVV10": 93.0}]}]}